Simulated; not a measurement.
{"formula": "Y9AlSi3S21", "space_group": "R3", "property": "refractive index and optical absorption", "method": {"name": "r²SCAN by independent particles, moved to HSE06's gap, without excitons, local fields, phonons or spin–orbit coupling", "program": "dft", "known_error": "In our tests on 54 crystals with direct gaps over 1.2 eV, it missed the refractive index measured below the gap by 3% on average, while Abbe numbers were about a quarter too high, and absorption near the edge was often only half the measured."}, "notes": ["The onsets share the error of HSE06's gap. In our tests on 150 semiconductors to which it gave 1 to 4 eV, HSE06 missed the measured gap by 0.3 eV on average, and was up to about 1 eV too narrow in ionic ones.", "Coordinates of k are in the reciprocal axes of the conventional cell.", "The remaining notes are on the crystal's structure and ground state.", "The gap in r²SCAN is typically 20 to 30% too narrow, by our tests."], "structure": {"cell": {"a": 16.949, "c": 17.225}, "sites": [["Y", "9b", 0.0259, 0.8309, 0.0024], ["Y", "9b", 0.0294, 0.8426, 0.6667], ["Y", "9b", 0.0327, 0.834, 0.3244], ["Y", "9b", 0.1647, 0.47, 0.4918], ["Y", "9b", 0.1675, 0.4692, 0.1673], ["Y", "9b", 0.1752, 0.4799, 0.8342], ["Al", "3a", 0, 0, 0.3993], ["Al", "3a", 0, 0, 0.8994], ["Si", "9b", 0.0009, 0.3303, 0.0259], ["Si", "9b", 0.0044, 0.6709, 0.526], ["S", "9b", 0.0051, 0.3353, 0.9038], ["S", "9b", 0.0064, 0.6695, 0.4038], ["S", "9b", 0.0117, 0.4553, 0.4081], ["S", "9b", 0.0185, 0.8877, 0.8212], ["S", "9b", 0.0186, 0.8907, 0.4736], ["S", "9b", 0.0204, 0.8798, 0.153], ["S", "9b", 0.022, 0.4554, 0.0745], ["S", "9b", 0.023, 0.4605, 0.7428], ["S", "9b", 0.1194, 0.7709, 0.9097], ["S", "9b", 0.1254, 0.7661, 0.2403], ["S", "9b", 0.1259, 0.7777, 0.5756], ["S", "9b", 0.1265, 0.0153, 0.9742], ["S", "9b", 0.1321, 0.022, 0.3213], ["S", "9b", 0.1412, 0.0204, 0.6519]], "relaxed_in": "r²SCAN", "starting_structure": "a guess, made by putting other elements into another crystal's structure, and relaxing or resizing it with learned potentials"}, "values": {"refractive_index_at_long_wavelengths": 2.5, "electronic_permittivity": 6.26, "refractive_index_at_589_nm": 2.63, "birefringence_at_long_wavelengths": 0.006, "birefringence_at_589_nm": 0.006, "abbe_number": 16, "onset_of_direct_absorption_at_1_per_μm_eV": 3.49, "onset_above_band_gap_eV": 0.36, "onset_of_direct_absorption_at_10_per_μm_eV": 3.91, "direct_absorption_at_589_nm_per_μm": 0, "efficiency_of_an_ideal_solar_cell_0.5_μm_thick_by_direct_absorption_percent": 1.5}, "ground_state": {"method": "r²SCAN", "program": "dft", "energy_above_hull_meV_per_atom": 0, "magnetic_order": "none"}, "notes_on_the_results": {"notes": ["Every transition is moved up by 0.58 eV, which makes the least direct gap 3.19 eV, as in HSE06. The band gap in HSE06 is 3.13 eV, and without phonons nothing is absorbed between the two. The calculated cell is nearly 3 copies of a smaller one, whose bands it folds together, so the least direct gap here may be an indirect gap of that smaller cell.", "The transition across r²SCAN's least direct gap, at a point near k = (0, 0, 1) in this cell's folded zone, is weak: its Kane energy 2|p|²/m is 0.06 eV, as a mean over polarisations (0.09 across c and 0.00 along c). That is summed over the 2 transitions within about 0.03 eV of the lowest. The first transition at that point whose mean Kane energy is 1 eV or more lies 0.89 eV higher.", "The polarisations' onsets lie close together: their spread, from where one reaches 1 per μm to where all do, is 0.06 eV.", "Up to 10 eV, the mean ε₂, smoothed by 0.1 eV, has a peak of 11 at 6.0 eV.", "Sunlight (AM1.5G) offers 1.2 mA/cm² above the band gap of 3.13 eV, of which a film 500 nm thick on a mirror, with no reflection at its front, absorbs 0.6 by direct transitions. With only the radiative loss of a perfect absorber with that gap, a film's efficiency would be 1.5%."]}, "run_times": {"this_property": ["HSE06 single point with band energies (68 atoms, 4 k-points, bands at 3 k-points): 4.2 min on 32 vCPUs (Intel Xeon).", "r²SCAN single point with independent-particle optics (68 atoms, 3×3×3 k-mesh, 599 bands, k·p interpolation between the k-points): 5.3 min on 16 vCPUs (Intel Xeon).", "r²SCAN single point with independent-particle optics (68 atoms, 3×3×3 k-mesh, 1 k-point for the optics, 214 empty bands): 3.5 min on 16 vCPUs (Intel Xeon).", "Together these used 4.6 vCPU-hours."]}}